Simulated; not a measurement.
{"formula": "DyOsB2", "space_group": "Pnma", "property": "electron–phonon coupling and superconductivity", "method": {"name": "Harmonic phonons and their coupling to the electrons by linear response in r²SCAN, without spin–orbit coupling, and then the isotropic Eliashberg equations, with an assumed μ* of 0.13, the conventional value (arXiv:cond-mat/9604124), which we take at the phonons' root mean square energy", "program": "our DFT code", "known_error": "In our tests on 39 superconductors it gave 0.3 to 5.5 times the measured transition temperature, and typically 1.3 times, on 20 its λ was typically 1.5 times the value inferred from experiment, and a few metals that hardly superconduct, or don't, got transitions of up to 12 K, but no crystal in those tests has 4f moments."}, "notes": ["The mesh of phonons stands for a supercell 12 Å wide. The electrons' smearing of 0.4 eV, with which the phonons were calculated, can hide a weak charge-density wave. For the sums over the Fermi surface, the phonons and their coupling were interpolated onto a much denser mesh.", "The 4f moments of Dy, which would break the pairs and could remove any transition, are left out. Spin–orbit coupling is left out, which may matter with Os.", "Our own script gets the gap at 0 K, which is Δ and not 2Δ, from the isotropic transition by Mitrović's fit, the coherence length from that gap, and the penetration depth from λ and the plasma energy, as means over directions for a crystal without defects.", "The remaining notes are on the crystal's structure and ground state.", "Dy is calculated as trivalent, with its 4f electrons held in the core, so their moment and levels are left out. Its PAW file is pslibrary's, regenerated with an added f projector that was set by agreement with VASP.", "The ground state's values with spin–orbit coupling are our DFT code's without it, plus the changes that VASP finds in r²SCAN, since our DFT code can't add it with our PAW files that hold 4f electrons in the core."], "caution": "Some of these results are doubtful; see the notes after them.", "values": {"electron_phonon_coupling_lambda": 0.61, "lambda_by_the_element_that_moves": {"Dy": 0.2, "Os": 0.21, "B": 0.2}, "three_lowest_branches_share_of_lambda_percent": 10, "most_strongly_coupled_share_of_the_zone_that_gives_half_of_lambda_percent": 34, "superconducting_temperature_without_4f_moments_K": 3.8, "superconducting_temperature_at_other_mu_star_without_4f_moments_K": {"0.10": 5.6, "0.16": 2.4}, "superconducting_temperature_anisotropic_without_4f_moments_K": 4.0, "superconducting_temperature_by_mcmillans_formula_without_4f_moments_K": 4.6, "superconducting_temperature_by_allen_and_dynes_formula_without_4f_moments_K": 4.7, "superconducting_gap_without_4f_moments_meV": 0.58, "gap_spread_without_4f_moments_percent": 47, "london_penetration_depth_without_4f_moments_nm": 130, "coherence_length_without_4f_moments_nm": 50, "sommerfeld_coefficient_with_phonon_enhancement_mJ_per_K2_per_mol_of_formula_units": 5.2, "states_of_both_spins_at_fermi_level_per_eV_per_atom": 0.34, "plasma_energy_eV": 1.9, "root_mean_square_fermi_speed_1e6_m_per_s": 0.22, "coupling_weighted_logarithmic_mean_phonon_energy_meV": 24, "coupling_weighted_root_mean_square_phonon_energy_meV": 38, "lambda_times_mean_square_phonon_energy_meV2": 900, "phonon_energy_below_which_half_of_lambda_lies_meV": 17, "highest_phonon_energy_meV": 94}, "structure": {"cell": {"a": 5.871, "b": 5.299, "c": 6.364}, "sites": [["Dy", "4c", 0.0092, 0.25, 0.1647], ["Os", "4c", 0.1771, 0.25, 0.6806], ["B", "8d", 0.137, 0.5822, 0.4598]], "relaxed_in": "r²SCAN", "starting_structure": "a calculated one from the Materials Project"}, "ground_state": {"method": "r²SCAN", "program": "our DFT code", "energy_above_hull_meV_per_atom": 0, "magnetic_order_without_4f_moments": "none"}, "notes_on_the_results": {"notes": ["The density of states is averaged over much less than 0.1 eV, and a mean over that range differs from it.", "The anisotropic transition temperature is from equations that let the gap vary over the Fermi surface, and follow the density of states away from the Fermi level. At a quarter of that temperature, the middle 90% of the states at the Fermi level have gaps of 0.46 to 0.74 meV, a spread of 47% of their mean.", "With an eighth of the points on the mesh for the Fermi surface, λ comes out 1% lower, and the transition 0.2 K lower. The full mesh's density of states is within 3% of the converged one. The phonons' own mesh wasn't refined. At q = (0, 0, 0.5), q = (0, 0.5, 0.5), q = (0.5, 0, 0.5) and q = (0.5, 0.5, 0.5) in the reciprocal axes of the cell that is given, where a distortion would double the primitive cell, the phonons are merely interpolated, so an instability there could be missed."]}, "run_times": {"this_property": ["Our DFT code, r²SCAN single point (16 atoms, 48 k-points): 9 s on 4 vCPUs (Intel Xeon).", "Our DFT code, r²SCAN single point (16 atoms, 448 k-points): 11 s on 16 vCPUs (Intel Xeon).", "Our DFT code, r²SCAN relaxation (16 atoms, 200 k-points, 3 steps): 8 s on 16 vCPUs (Intel Xeon).", "Our DFT code, r²SCAN DFPT electron–phonon coupling with its ground state, Boltzmann resistivity and Eliashberg equations (16 atoms, 216 k-points, 8-point q-mesh, 4,096-point fine k- and q-mesh): 2.9 h on 60 vCPUs (Intel Xeon).", "Together these used 174 vCPU-hours."]}}